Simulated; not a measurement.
{"formula": "GaAlAsP", "space_group": "R3m", "property": "vacancy", "of": {"defect": "As vacancy", "charge": 0}, "method": {"name": "r²SCAN supercell, relaxed in a fixed cell", "program": "dft", "known_error": "In 25 pure metals the vacancy's energy was 0.3 eV from the measured one on average and up to 1.1 eV off, and five vacancies other than O's in compounds with a gap were 0.2 to 1.1 eV too low; no alloy or metallic compound was checked, and of magnetic compounds only two oxides, whose O vacancies were 0.3 and 0.9 eV too high."}, "notes": ["It is in a supercell of 64 atoms that repeats every 11.1 Å.", "In the compound the chemical potential of As is at most its element's, and wherever it is lower, the vacancy costs less by as much.", "Only the neutral defect was calculated, though in a crystal with a gap a charged one may cost less.", "The remaining notes are on the crystal's structure and ground state.", "The gap in r²SCAN is typically 20 to 30% too narrow, by our tests."], "values": {"formation_energy_with_its_atom_put_in_its_element_eV": 4.01, "the_same_with_no_atom_moved_eV": 4.55, "element_as": "black As (space group Cmce, not its usual form)", "change_of_net_moment_muB": 1.0}, "structure": {"cell": {"a": 3.937, "c": 19.294}, "sites": [["Ga", "3a", 0, 0, 0], ["Al", "3a", 0, 0, 0.4957], ["As", "3a", 0, 0, 0.8729], ["P", "3a", 0, 0, 0.3728]], "relaxed_in": "r²SCAN", "starting_structure": "a calculated one from the Alexandria database"}, "ground_state": {"method": "r²SCAN", "program": "dft", "energy_above_hull_meV_per_atom": 32, "magnetic_order": "none"}, "notes_on_the_results": {"notes": ["Relaxing moves the nearest atoms: 3 Al by 0.32 Å inwards; 1 Ga by 0.08 Å inwards. The distances that shorten by 0.4 Å or more, to under 3.6 Å, are 3 Al–Al from 3.94 to 3.35 Å.", "The crystal's gap in r²SCAN is 1.69 eV, and the vacancy leaves 1.0 electrons in it, about 0.8 eV above the valence band. Its empty levels lie down to about 0.2 eV under the conduction band.", "A learned potential (PET-OMat) gave DFT its first guess, and found no other low minimum by pushing the atoms around this vacancy. From the undistorted crystal, DFT reached the same energy."]}, "run_times": {"this_property": ["The learned potential PET-OMat, relaxations of a supercell with a vacancy (63 atoms, 1 defect position): 27 s on 16 vCPUs (AMD EPYC).", "r²SCAN relaxation in a fixed cell, 5 runs (4 k-points): from 19 s (63 atoms, 5 steps) to 28 s (63 atoms, spin-polarised, 4 steps) on 16 vCPUs (Intel Xeon), summing to 1.9 min.", "r²SCAN single point, 6 runs (63 atoms, spin-polarised): from 14 s (4 k-points) to 93 s (3×3×3 k-mesh) on 16 vCPUs (Intel Xeon), summing to 3.5 min.", "r²SCAN single point (4 atoms, 432 k-points): 7 s on 4 vCPUs (Intel Xeon 6975P-C).", "r²SCAN single point (4 atoms, 64 k-points): 3 s on 4 vCPUs (Intel Xeon 6975P-C).", "Together these used 95 vCPU-minutes.", "Its runs, timed or not, include those on the perfect crystal, but not any shared ones behind its element's energy."]}}